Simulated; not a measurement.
{"formula": "Tl9GdTe6", "space_group": "I4/m", "property": "band gap", "method": {"name": "HSE06, without phonons or spin–orbit coupling", "program": "dft", "known_error": "In our tests on 56 compounds of Tl, Pb or Bi, HSE06 without spin–orbit coupling missed the measured gap by 0.5 eV on average, and was usually too wide."}, "notes": ["The least direct gap is taken within one spin.", "HSE06's band edges were sought on its k-mesh, at points where the ground state's bands lie at or near their edges, and where its own levels pointed to a narrower gap. So a place that symmetry doesn't fix is usually taken from those bands, and is only rough.", "HSE06 with spin–orbit coupling isn't set up here for magnets.", "Spin–orbit coupling, which is left out, may change this gap.", "Coordinates of k are in the reciprocal axes of the conventional cell.", "The remaining notes are on the crystal's structure and ground state.", "r²SCAN+rVV10 can choose the wrong magnetic order, or give one to a crystal that really has none."], "caution": "The crystal's structure or ground state is in some doubt; see the notes after the results.", "values": {"band_gap_eV": 0.72, "gap_type": "indirect", "valence_top_at": "Γ", "conduction_bottom_at": "near k = (0, 0, 0.38)", "least_direct_gap_eV": 1.04, "least_direct_gap_at": "near k = (0, 0, 0.26)", "band_gap_with_spin_orbit_eV": null}, "structure": {"cell": {"a": 8.886, "c": 13.161}, "sites": [["Tl", "2a", 0, 0, 0], ["Tl", "16i", 0.1392, 0.3456, 0.1602], ["Gd", "2b", 0, 0, 0.5], ["Te", "4e", 0, 0, 0.264], ["Te", "8h", 0.1762, 0.6502, 0]], "relaxed_in": "r²SCAN+rVV10", "starting_structure": "a calculated one from the Materials Project"}, "ground_state": {"method": "r²SCAN+rVV10", "program": "dft", "energy_above_hull_meV_per_atom": 0, "band_gap_eV": 0.66, "band_gap_with_spin_orbit_eV": 0.44, "magnetic_order": "ferromagnetic", "kind_of_order_is_decided_in_this_method": false}, "notes_on_the_results": {"notes": ["At their nearest, the two edges' k-points lie 0.18 Å⁻¹ apart.", "Both edges belong to the majority spin.", "The remaining notes are on the crystal's structure and ground state.", "The magnetic order is undecided, since the lowest states are too close to rank with confidence. The spins lie 8.9 Å or more apart and hardly couple, so they would be paramagnetic at all but the lowest temperatures."]}, "run_times": {"this_property": ["HSE06 single point with band energies (16 atoms, 16 k-points, bands at 6 k-points, spin-polarised): 3.1 min on 16 vCPUs (Intel Xeon).", "PBEsol+U single point, 2 runs (16 atoms, 2×2×2 k-mesh, spin-polarised): 12 to 17 s each on 4 vCPUs (AMD EPYC).", "PBEsol+U search for the lowest filling of the orbitals (16 atoms, 2×2×2 k-mesh, spin-polarised, light settings): 13 s on 4 vCPUs (AMD EPYC).", "HSE06 single point with band energies (16 atoms, 16 k-points, bands at 6 k-points, spin-polarised): 5.5 min on 32 vCPUs (AMD EPYC).", "Together these used 3.8 vCPU-hours."]}}